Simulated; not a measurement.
{"formula": "SbOF", "space_group": "Pnma", "property": "electronic permittivity and Born charges", "method": {"name": "HSE06 perturbation theory, with the ions held, on the structure from r²SCAN+rVV10", "program": "dft", "known_error": "In our tests of HSE06 on 19 crystals without moments, the electronic permittivity was typically 2% from the measured one, and at worst 35% too low."}, "notes": ["Those differ slightly, which adds to the error of any difference between the runs, and can by itself fail a check.", "The indices and the reflectance, at normal incidence, hold well below the gap and above the vibrations, and the polarisability is by Clausius and Mossotti's relation. A single permittivity is a mean over directions, and the single index and the reflectance follow from the mean electronic permittivity. The principal indices are listed lowest first, and the birefringence is their spread.", "Tensors have x along a and y in the plane of a and b, and a Born tensor is that of the atom at its site's listed position, with a row for each direction of the field.", "The structure's stability wasn't tested in HSE06.", "The values leave out spin–orbit coupling.", "The remaining notes are on the crystal's structure and ground state.", "The gap in r²SCAN+rVV10 is typically 20 to 30% too narrow, by our tests."], "caution": "Some of these results are doubtful; see the notes after them.", "values": {"electronic_permittivity": 3.72, "refractive_index": 1.93, "principal_refractive_indices": [1.808, 1.847, 2.117], "birefringence": 0.308, "reflectance_below_the_gap": 0.101, "electronic_polarisability_Å3_per_formula_unit": 5.49, "electronic_permittivity_tensor": [[3.27, 0, 0], [0, 4.48, 0], [0, 0, 3.41]], "born_charges_e": [{"site": "Sb", "mean": 3.78, "tensor": [[3.23, 0, 0.04], [0, 5.08, 0], [0.1, 0, 3.04]]}, {"site": "O", "mean": -2.38, "tensor": [[-1.03, 0, 0.68], [0, -4.16, 0], [0.45, 0, -1.96]]}, {"site": "F", "mean": -1.4, "tensor": [[-2.21, 0, 0.83], [0, -0.92, 0], [0.46, 0, -1.08]]}]}, "structure": {"cell": {"a": 8.861, "b": 4.074, "c": 5.36}, "sites": [["Sb", "4c", 0.0718, 0.25, 0.2188], ["O", "4c", 0.4426, 0.25, 0.5891], ["F", "4c", 0.2666, 0.25, 0.0428]], "relaxed_in": "r²SCAN+rVV10", "starting_structure": "a measured one from the Crystallography Open Database"}, "ground_state": {"method": "r²SCAN+rVV10", "program": "dft", "energy_above_hull_meV_per_atom": 0, "magnetic_order": "none"}, "notes_on_the_results": {"notes": ["The field's k-mesh was a little too coarse. So HSE06's response is corrected by two thirds of the change that r²SCAN shows from that mesh to a converged one, since HSE06's electronic permittivity changed by about that share in our tests. Uncorrected, the mean electronic permittivity is 3.69."]}, "run_times": {"this_property": ["HSE06 single point (12 atoms, 18 k-points): 8 s on 16 vCPUs (AMD EPYC).", "HSE06 DFPT permittivity and Born charges with their ground state (12 atoms, 18 k-points): 5.2 min on 16 vCPUs (AMD EPYC).", "r²SCAN DFPT permittivity and Born charges with their ground state (12 atoms, 18 k-points): 1.8 min on 4 vCPUs (AMD EPYC).", "r²SCAN DFPT permittivity and Born charges with their ground state (12 atoms, 48 k-points, further k-points of its own for the field's response): 11 s on 16 vCPUs (AMD EPYC).", "Together these used 95 vCPU-minutes."]}}